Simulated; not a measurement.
{"formula": "Cs2BeSnSe4", "space_group": "Fddd", "property": "orbital make-up of the electronic states", "method": {"name": "r²SCAN+rVV10, with Löwdin's projections of the states", "program": "our DFT code", "known_error": "In our tests on 61 crystals, our DFT code and VASP agreed within 0.05 eV on a centre and 1 point on a share nine times in ten, but another choice of orbitals often changes a share by 10 to 60% of itself, and typically moves a centre by 0.1 eV, or by 0.3 for an early metal's d and 0.7 for a metal's p."}, "notes": ["Our DFT code projects the states on free atoms' orbitals, made orthogonal by Löwdin's method, and our own script averages over energy, so counts and shares are approximate.", "A shell's centre is the mean energy of the middle 80% of its filled states, over all its element's atoms, and its marks are the means around their 10% and 90% points. Its count includes its share of the bonds, so a formally empty shell has one too.", "Energies are from the valence-band top, and states are counted down to −17 eV. A shell may have gaps between its marks, so its centre is a mean and needn't be a level. Weight in a distant band can pull a mark far out, and the centre too.", "The shares of the highest filled and the lowest empty state are means over any states that are degenerate with them. Those within 0.3 eV can differ, since a flatter band nearby can outweigh that state.", "The rest of the states lies in shells that aren't named, such as most elements' outer s, or in no orbital, as between the atoms. Most metals' empty p shells aren't projected on, so their neighbours' counts and shares take in part of that weight.", "The empty d shell of Cs isn't projected on, so the other atoms' shares take in part of that weight.", "These states are calculated without spin–orbit coupling, which would split Cs 5p, Se 4p and Sn 5p.", "The remaining notes are on the crystal's structure and ground state.", "The gap in r²SCAN+rVV10 is typically 20 to 30% too narrow, by our tests."], "structure": {"origin_choice": 2, "cell": {"a": 6.109, "b": 13.964, "c": 24.954}, "sites": [["Cs", "16g", 0.125, 0.125, 0.4455], ["Be", "8a", 0.125, 0.125, 0.125], ["Sn", "8b", 0.125, 0.125, 0.625], ["Se", "32h", 0.0998, 0.2833, 0.3209]], "relaxed_in": "r²SCAN+rVV10", "starting_structure": "a calculated one from the Alexandria database"}, "values": {"filled_shells": {"Cs 5p": {"electrons_per_atom": 6.0, "centre_eV": -8.0, "lower_mark_eV": -8.2, "upper_mark_eV": -7.9}, "Sn 5s": {"electrons_per_atom": 1.2, "centre_eV": -7.59, "lower_mark_eV": -13.0, "upper_mark_eV": -5.9}, "Sn 5p": {"electrons_per_atom": 2.1, "centre_eV": null, "lower_mark_eV": null, "upper_mark_eV": -1.9}, "Se 4p": {"electrons_per_atom": 4.7, "centre_eV": -1.56, "lower_mark_eV": -4.0, "upper_mark_eV": -0.3}}, "shares_within_0.3_eV_of_the_valence_band_top_percent": {"Se 4p": 96, "the rest": 3}, "shares_within_0.3_eV_of_the_conduction_band_bottom_percent": {"Se 4p": 50, "Sn 5s": 34, "Sn 5p": 1, "the rest": 16}, "shares_of_the_highest_filled_state_percent": {"Se 4p": 98, "the rest": 2}, "shares_of_the_lowest_empty_state_percent": {"Se 4p": 44, "Sn 5s": 25, "the rest": 30}}, "ground_state": {"method": "r²SCAN+rVV10", "program": "our DFT code", "energy_above_hull_meV_per_atom": 28, "magnetic_order": "none"}, "notes_on_the_results": {"notes": ["Part of Sn 5p lies far down, among the s bands, which pull its lower mark down to −12.0 eV, and can pull its centre too, which comes out at −4.81 eV, so neither is given as a value.", "The highest energy at which Cs 5p holds most of the states is −7.82 eV, and the next band begins 1.35 eV above that."]}, "run_times": {"this_property": ["Our DFT code, r²SCAN+rVV10 single point with density of states (16 atoms, 5×5×5 k-mesh, 10×10×10 k-mesh for the density of states): 2.2 min on 16 vCPUs (Intel Xeon)."]}}